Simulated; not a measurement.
{"formula": "CaTeF6", "space_group": "Fm-3m", "property": "spin–orbit splittings at the band edges", "method": {"name": "r²SCAN with spin–orbit coupling", "program": "dft", "known_error": "In our tests on 11 semiconductors with no atom heavier than tellurium, r²SCAN's split-off energies were typically 5% under the measured ones (in Carrier and Wei, arXiv:cond-mat/0403409), while its gaps are usually too narrow, and its spin splittings have had only one test against measurement (Sakano et al., arXiv:1205.3005)."}, "notes": ["The bands, and so the gap, were made self-consistent with spin–orbit coupling, with no atom moved.", "The crystal has an inversion, which with time reversal keeps every level twofold, so no band's spins are split.", "The remaining notes are on the crystal's structure and ground state.", "The gap of a halide in r²SCAN is typically 25 to 35% too narrow, by our tests.", "With spin–orbit coupling a gap in r²SCAN is usually too narrow, so it needn't be nearer the real one than the gap without."], "caution": "Some of these results are doubtful; see the notes after them.", "structure": {"cell": {"a": 8.66}, "sites": [["Ca", "4a", 0, 0, 0], ["Te", "4b", 0.5, 0.5, 0.5], ["F", "24e", 0.2602, 0, 0]], "relaxed_in": "r²SCAN", "starting_structure": "a calculated one, made by putting other elements into a structure from the Materials Project or the Crystallography Open Database and relaxing it with the learned potential PET-OMat"}, "values": {"r²SCAN_gap_without_the_coupling_eV": 4.87, "r²SCAN_gap_with_the_coupling_eV": 4.52, "valence_top_at": "L", "conduction_bottom_at": "L", "valence_spin_splitting_meV": 0, "valence_spin_splitting_coefficient_α_eV_Å": 0, "conduction_spin_splitting_meV": 0, "conduction_spin_splitting_coefficient_α_eV_Å": 0}, "ground_state": {"method": "r²SCAN", "program": "dft", "energy_above_hull_meV_per_atom": 105, "magnetic_order": "none"}, "notes_on_the_results": {"notes": ["Without the coupling, the conduction edge at L has three levels within 381 meV. With it, the second pair of levels there lies 750 meV higher than the first, and the third 996 meV higher. The closest fit to one threefold level has a split-off energy of 808 meV. That doesn't count as a value, since levels so far apart may be unrelated, and fit by chance.", "Without the coupling, the valence edge isn't a threefold level that lies clear of the other bands, so it gets no split-off energy."]}, "run_times": {"this_property": ["r²SCAN+SOC single point with band energies (8 atoms, 4×4×4 k-mesh, with a search for the band edges over many further k-points): 6 s on 16 vCPUs (AMD EPYC)."]}}